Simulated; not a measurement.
{"series": "Ions by the loss of Cp from HfCp2(OMe)ₙ, in the gas", "what_changes": "the number of OMe ligands, n", "about": "These values are gathered from the members' own records, and the series may have further members that aren't given here. A pair of members is compared in the methods that have both. The methods disagree on it if two put it in opposite orders, each by more than any stated margin, and it's otherwise too close to tell if one is within that margin. Signs are counted likewise. A percentage is null where the mean size is within the margin. Agreement between methods doesn't show that they're right.", "quantities": [{"quantity": "the threshold at 0 K of dissociative attachment, with the electron on what is lost, in eV", "methods_and_checks": ["A threshold is the least energy that an electron has to bring for the parts at rest, with no barrier or resonance calculated, and a negative one means that the step gives out energy. Single points in PySCF, in a triple-zeta basis with diffuse functions (quadruple zeta for CCSD(T)), on ωB97X-D3(BJ) structures, with a shared spin–orbit shift and, unless the value is vertical, zero-point energy. A member may never have been made. Each ion has the lowest form that any start reached. Other isomers weren't searched for, and may lie lower. Thresholds of attachment aren't checked against measurements."], "members": [{"member": "e⁻ + HfCp2 → HfCp + Cp⁻", "note": "The singlet of HfCp2 lies too close to its triplet to be sure of its spin. In the reference determinant of B2GP-PLYP-D3(BJ), HfCp is a mixture of spins (⟨S²⟩ is 1.14, against 0.75 for a pure doublet), which makes B2GP-PLYP-D3(BJ) less sure.", "ωB97M-V": 2.73, "PBE0-D3(BJ)": 2.91, "r²SCAN-D4": 2.96, "B2GP-PLYP-D3(BJ)": 2.94}, {"member": "e⁻ + HfCp2(OMe) → HfCp(OMe) + Cp⁻", "note": "In ωB97M-V, HfCp(OMe) is a mixture of spins (⟨S²⟩ is 0.26, against 0.00 for a pure singlet), and no energy is corrected for that.", "ωB97M-V": 2.54, "PBE0-D3(BJ)": 2.63, "r²SCAN-D4": 2.68, "B2GP-PLYP-D3(BJ)": 2.7}, {"member": "e⁻ + HfCp2(OMe)2 → HfCp(OMe)2 + Cp⁻", "ωB97M-V": 1.95, "PBE0-D3(BJ)": 1.79, "r²SCAN-D4": 1.76, "B2GP-PLYP-D3(BJ)": 1.98}], "agreement": {"margin": 0.05, "all methods": {"on_each_member's_sign": {"agree": 3, "disagree": 0}, "on_each_pair's_order": {"agree": 3, "disagree": 0}}, "PBE0-D3(BJ) against ωB97M-V": {"on_each_member's_sign": {"agree": 3, "disagree": 0}, "on_each_pair's_order": {"agree": 3, "disagree": 0}, "mean_difference": 0.0367, "mean_absolute_difference_as_percent_of_the_mean_size": 6.0, "mean_absolute_difference_in_changes_between_members_as_percent_of_their_mean_size": 43.6}, "r²SCAN-D4 against ωB97M-V": {"on_each_member's_sign": {"agree": 3, "disagree": 0}, "on_each_pair's_order": {"agree": 3, "disagree": 0}, "mean_difference": 0.06, "mean_absolute_difference_as_percent_of_the_mean_size": 7.8, "mean_absolute_difference_in_changes_between_members_as_percent_of_their_mean_size": 53.8}, "B2GP-PLYP-D3(BJ) against ωB97M-V": {"on_each_member's_sign": {"agree": 3, "disagree": 0}, "on_each_pair's_order": {"agree": 3, "disagree": 0}, "mean_difference": 0.133, "mean_absolute_difference_as_percent_of_the_mean_size": 5.5, "mean_absolute_difference_in_changes_between_members_as_percent_of_their_mean_size": 23.1}}}, {"quantity": "the threshold at 0 K of dissociative ionisation, in eV", "methods_and_checks": ["A threshold is the least energy that an electron has to bring for the parts at rest, with no barrier or resonance calculated, and a negative one means that the step gives out energy. Single points in PySCF, in a triple-zeta basis with diffuse functions (quadruple zeta for CCSD(T)), on ωB97X-D3(BJ) structures, with a shared spin–orbit shift and, unless the value is vertical, zero-point energy. A member may never have been made. Each ion has the lowest form that any start reached. Other isomers weren't searched for, and may lie lower. The check that follows covers only the members that are marked as within it. On 16 measured thresholds of dissociative ionisation (of halomethanes, three hydrides and three carbonyls), ωB97M-V is off by a mean of 0.25 eV (2.1%), which passes the limit of 3% that was set beforehand, as do its trends."], "members": [{"member": "e⁻ + HfCp2 → HfCp⁺ + Cp + 2 e⁻", "note": "The methods disagree on the spin of HfCp⁺: the triplet is lower in PBE0-D3(BJ) and r²SCAN-D4, by up to 0.08 eV. The relaxed HfCp⁺ is taken as the singlet in every method. The singlet of HfCp2 lies too close to its triplet to be sure of its spin. Its own record has more doubts.", "ωB97M-V": 10.48, "PBE0-D3(BJ)": 10.55, "r²SCAN-D4": 10.55, "B2GP-PLYP-D3(BJ)": 10.71}, {"member": "e⁻ + HfCp2(OMe) → HfCp(OMe)⁺ + Cp + 2 e⁻", "ωB97M-V": 10.29, "PBE0-D3(BJ)": 10.15, "r²SCAN-D4": 10.14, "B2GP-PLYP-D3(BJ)": 10.35}, {"member": "e⁻ + HfCp2(OMe)2 → HfCp(OMe)2⁺ + Cp + 2 e⁻", "ωB97M-V": 9.32, "PBE0-D3(BJ)": 9.17, "r²SCAN-D4": 9.17, "B2GP-PLYP-D3(BJ)": 9.39}], "agreement": {"margin": 0.05, "all methods": {"on_each_member's_sign": {"agree": 3, "disagree": 0}, "on_each_pair's_order": {"agree": 3, "disagree": 0}}, "PBE0-D3(BJ) against ωB97M-V": {"on_each_member's_sign": {"agree": 3, "disagree": 0}, "on_each_pair's_order": {"agree": 3, "disagree": 0}, "mean_difference": -0.0733, "mean_absolute_difference_as_percent_of_the_mean_size": 1.2, "mean_absolute_difference_in_changes_between_members_as_percent_of_their_mean_size": 19.0}, "r²SCAN-D4 against ωB97M-V": {"on_each_member's_sign": {"agree": 3, "disagree": 0}, "on_each_pair's_order": {"agree": 3, "disagree": 0}, "mean_difference": -0.0767, "mean_absolute_difference_as_percent_of_the_mean_size": 1.2, "mean_absolute_difference_in_changes_between_members_as_percent_of_their_mean_size": 19.0}, "B2GP-PLYP-D3(BJ) against ωB97M-V": {"on_each_member's_sign": {"agree": 3, "disagree": 0}, "on_each_pair's_order": {"agree": 3, "disagree": 0}, "mean_difference": 0.12, "mean_absolute_difference_as_percent_of_the_mean_size": 1.2, "mean_absolute_difference_in_changes_between_members_as_percent_of_their_mean_size": 14.7}}}, {"quantity": "the threshold at 0 K of dissociative attachment, with the electron on what remains, in eV", "methods_and_checks": ["A threshold is the least energy that an electron has to bring for the parts at rest, with no barrier or resonance calculated, and a negative one means that the step gives out energy. Single points in PySCF, in a triple-zeta basis with diffuse functions (quadruple zeta for CCSD(T)), on ωB97X-D3(BJ) structures, with a shared spin–orbit shift and, unless the value is vertical, zero-point energy. A member may never have been made. Each ion has the lowest form that any start reached. Other isomers weren't searched for, and may lie lower. Thresholds of attachment aren't checked against measurements."], "members": [{"member": "e⁻ + HfCp2 → HfCp⁻ + Cp", "note": "The singlet of HfCp2 lies too close to its triplet to be sure of its spin. In the reference determinant of B2GP-PLYP-D3(BJ), HfCp⁻ is a mixture of spins (⟨S²⟩ is 2.36, against 2.00 for a pure triplet), which makes B2GP-PLYP-D3(BJ) less sure.", "ωB97M-V": 4.28, "PBE0-D3(BJ)": 4.15, "r²SCAN-D4": 4.12, "B2GP-PLYP-D3(BJ)": 4.48}, {"member": "e⁻ + HfCp2(OMe) → HfCp(OMe)⁻ + Cp", "note": "In the reference determinant of B2GP-PLYP-D3(BJ), HfCp(OMe)⁻ is a mixture of spins (⟨S²⟩ is 0.94, against 0.75 for a pure doublet), which makes B2GP-PLYP-D3(BJ) less sure.", "ωB97M-V": 4.12, "PBE0-D3(BJ)": 4.07, "r²SCAN-D4": 4.03, "B2GP-PLYP-D3(BJ)": 4.26}, {"member": "e⁻ + HfCp2(OMe)2 → HfCp(OMe)2⁻ + Cp", "ωB97M-V": 3.74, "PBE0-D3(BJ)": 3.52, "r²SCAN-D4": 3.46, "B2GP-PLYP-D3(BJ)": 3.7}], "agreement": {"margin": 0.05, "all methods": {"on_each_member's_sign": {"agree": 3, "disagree": 0}, "on_each_pair's_order": {"agree": 3, "disagree": 0}}, "PBE0-D3(BJ) against ωB97M-V": {"on_each_member's_sign": {"agree": 3, "disagree": 0}, "on_each_pair's_order": {"agree": 3, "disagree": 0}, "mean_difference": -0.133, "mean_absolute_difference_as_percent_of_the_mean_size": 3.3, "mean_absolute_difference_in_changes_between_members_as_percent_of_their_mean_size": 31.5}, "r²SCAN-D4 against ωB97M-V": {"on_each_member's_sign": {"agree": 3, "disagree": 0}, "on_each_pair's_order": {"agree": 3, "disagree": 0}, "mean_difference": -0.177, "mean_absolute_difference_as_percent_of_the_mean_size": 4.4, "mean_absolute_difference_in_changes_between_members_as_percent_of_their_mean_size": 35.2}, "B2GP-PLYP-D3(BJ) against ωB97M-V": {"on_each_member's_sign": {"agree": 3, "disagree": 0}, "on_each_pair's_order": {"agree": 3, "disagree": 0}, "mean_difference": 0.1, "mean_absolute_difference_as_percent_of_the_mean_size": 3.1, "mean_absolute_difference_in_changes_between_members_as_percent_of_their_mean_size": 44.4}}}]}